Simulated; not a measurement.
{"formula": "FeSiP6", "space_group": "C2/m", "property": "Bader charges", "method": {"name": "r²SCAN, with Bader's analysis of the density", "program": "our DFT code", "known_error": "In our tests on over 100 crystals, our DFT code's and VASP's mean charges of an element differed by 0.01 e in the median, and by about 0.3 e at most, in perchlorates, where our DFT code's match a calculation with all the electrons."}, "notes": ["Sites are numbered by element in the order of the structure's list, and are given only where an element's atoms differ by 0.05 e or more.", "A Bader charge is not an oxidation state: in a salt it's usually smaller, and in an alloy it also counts how the atoms share the space.", "Our own script averages the atoms' charges, and gives any maximum of the density on a bond between two like atoms of a non-metal or metalloid to those atoms.", "Electrons between the atoms, as in an electride, count as an atom's unless the density has a maximum there.", "The remaining notes are on the crystal's structure and ground state.", "r²SCAN puts the magnetic metals Cr, Fe and Co too low in energy beside many of their compounds, so one that has been made can seem unstable, most of all where that element is among its competing phases."], "values": {"mean_charges_e": {"Fe": 0.33, "Si": 1.92, "P": -0.37}, "charges_of_unlike_sites_e": {"P1": -0.77, "P2": -0.03, "P3": -0.35, "P4": -0.37}, "mean_basin_volumes_Å3": {"Fe": 10.3, "Si": 8.0, "P": 17.4}}, "structure": {"cell": {"a": 11.136, "b": 7.909, "c": 7.878, "beta": 134.86}, "sites": [["Fe", "4e", 0.25, 0.25, 0], ["Si", "4f", 0.25, 0.25, 0.5], ["P", "4i", 0.1382, 0, 0.2712], ["P", "4i", 0.1575, 0, 0.0121], ["P", "8j", 0.0152, 0.3598, 0.8692], ["P", "8j", 0.1385, 0.1474, 0.6524]], "relaxed_in": "r²SCAN", "starting_structure": "a calculated one from the Alexandria database"}, "ground_state": {"method": "r²SCAN", "program": "our DFT code", "energy_above_hull_meV_per_atom": 53, "magnetic_order": "none"}, "run_times": {"this_property": ["Our DFT code, r²SCAN single point with Bader charges (16 atoms, 420 k-points): 30 s on 16 vCPUs (AMD EPYC)."]}}